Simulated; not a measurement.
{"formula": "BaTaNiS3", "space_group": "P2_1/m", "property": "Bader charges", "method": {"name": "r²SCAN, with Bader's analysis of the density", "program": "our DFT code", "known_error": "In our tests on over 100 crystals, our DFT code's and VASP's mean charges of an element differed by 0.01 e in the median, and by about 0.3 e at most, in perchlorates, where our DFT code's match a calculation with all the electrons."}, "notes": ["Sites are numbered by element in the order of the structure's list, and are given only where an element's atoms differ by 0.05 e or more.", "A Bader charge is not an oxidation state: in a salt it's usually smaller, and in an alloy it also counts how the atoms share the space.", "Our own script averages the atoms' charges, and gives any maximum of the density on a bond between two like atoms of a non-metal or metalloid to those atoms.", "The values leave out spin–orbit coupling."], "caution": "The crystal's structure or ground state is in some doubt; see the notes after the results.", "structure": {"cell": {"a": 7.035, "b": 9.411, "c": 7.34, "beta": 104.98}, "sites": [["Ba", "2e", 0.0017, 0.25, 0.1393], ["Ba", "2e", 0.9844, 0.25, 0.616], ["Ni", "2e", 0.4262, 0.25, 0.9793], ["Ni", "2e", 0.4356, 0.25, 0.5188], ["Ta", "4f", 0.4998, 0.0038, 0.7822], ["S", "2e", 0.6121, 0.25, 0.2812], ["S", "2e", 0.6346, 0.25, 0.7976], ["S", "4f", 0.2352, 0.058, 0.9334], ["S", "4f", 0.2688, 0.0483, 0.4449]], "relaxed_in": "r²SCAN", "starting_structure": "a calculated one from the Alexandria database"}, "values": {"mean_charges_e": {"Ba": 1.42, "Ni": 0.29, "Ta": 1.83, "S": -1.18}, "charges_of_unlike_sites_e": {"Ni1": 0.25, "Ni2": 0.32, "S1": -1.16, "S2": -1.14, "S3": -1.2, "S4": -1.19}, "mean_basin_volumes_Å3": {"Ba": 24.2, "Ni": 11.6, "Ta": 13.2, "S": 22.8}}, "ground_state": {"method": "r²SCAN", "program": "our DFT code", "energy_above_hull_meV_per_atom": 104, "magnetic_order": "none"}, "notes_on_the_results": {"notes": ["The remaining notes are on the crystal's structure and ground state.", "The crystal's relaxation began in space group Cmcm with 12 atoms in the primitive cell, and didn't keep that symmetry.", "In r²SCAN, a gap as narrow as this crystal's is often half the real one, or less."]}, "run_times": {"this_property": ["Our DFT code, r²SCAN single point with Bader charges (24 atoms, 90 k-points): 4.1 min on 4 vCPUs (Intel Xeon)."]}}